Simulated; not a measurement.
{"formula": "FrAlPo2", "space_group": "C2/c", "property": "electric field gradients and quadrupole couplings", "method": {"name": "r²SCAN+rVV10", "program": "dft", "known_error": "In our tests on 74 crystals, 83 quadrupole couplings of various elements lay typically 10% from the measured ones, and within 25% four times in five, though small ones can be far off."}, "notes": ["The gradients are for atoms at rest. Vzz is the tensor's principal value of largest size. A coupling is the size of eQVzz/h, for the isotope's tabulated quadrupole moment Q (Stone, IAEA, INDC(NDS)-0833, 2021).", "Spin–orbit coupling is left out, which can move the gradients at and beside Po. In our tests it moved some heavy elements' by next to nothing, and Bi's in Bi₂Se₃ by over half.", "We haven't compared a gradient at Fr and Po with measurement, so the known error doesn't cover it.", "The remaining notes are on the crystal's structure and ground state.", "Nearly all the compounds of Fr and Po from which the hull is built are copies of like elements' compounds, so a missing competing phase is likelier than usual.", "Without spin–orbit coupling, the gap in r²SCAN+rVV10 of a compound of Pb, Bi or Po can be far wider than the real one, as it is in PbTe and Bi₂Te₃.", "With spin–orbit coupling a gap in r²SCAN+rVV10 is usually too narrow, so it needn't be nearer the real one than the gap without."], "values": {"sites": {"Fr": {"Vzz_1e21_V_per_m2": 8.44, "asymmetry": 0.78}, "Al": {"Vzz_1e21_V_per_m2": 0.36, "asymmetry": 0.59, "Vzz_axis": "at 36° to its shortest bond (to Po)", "isotope": "27Al", "quadrupole_coupling_size_MHz": 1.28, "highest_NQR_line_MHz": 0.361}, "Po": {"Vzz_1e21_V_per_m2": -62.8, "asymmetry": 0.09}}}, "structure": {"cell": {"a": 8.218, "b": 13.671, "c": 6.777, "beta": 114.78}, "sites": [["Fr", "4e", 0, 0.132, 0.25], ["Al", "4e", 0, 0.5015, 0.25], ["Po", "8f", 0.1915, 0.3839, 0.1004]], "relaxed_in": "r²SCAN+rVV10", "starting_structure": "a guess, made by putting other elements into another crystal's structure, with its cell estimated from like compounds, by learned potentials and a fit to DFT's volumes"}, "ground_state": {"method": "r²SCAN+rVV10", "program": "dft", "energy_above_hull_meV_per_atom": 0, "magnetic_order": "none"}, "notes_on_the_results": {"notes": ["By Löwdin's projections, Al's p orbital along the axis of Vzz holds 0.62 electrons, and the two across it 0.63 each on average. These counts move charge from anions to cations, so they compare only between sites with like neighbours, and to about 0.03 electron. In our tests an imbalance of under 0.2 electron followed the gradient poorly."]}, "run_times": {"this_property": ["r²SCAN+rVV10 single point with electric field gradients (8 atoms, 120 k-points): 48 s on 4 vCPUs (Intel Xeon).", "r²SCAN+rVV10 single point (8 atoms, 120 k-points): 49 s on 4 vCPUs (Intel Xeon).", "Together these used 6.5 vCPU-minutes."]}}